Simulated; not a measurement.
{"formula": "Ba4YSbO8", "space_group": "Cmmm", "property": "Seebeck coefficient against doping and temperature", "of": {"carriers": "electrons"}, "method": {"name": "Boltzmann equation at a constant relaxation time, on r²SCAN's bands with spin–orbit coupling", "program": "The DFT code and BoltzTraP2 26.3.1", "known_error": "In our only tests with gaps over 1 eV in r²SCAN, on three oxides and TiCoSb, whose gaps reach 2.2 eV, it fell short of all 14 measured coefficients, typically by a third."}, "notes": ["BoltzTraP2 interpolated the bands from 122 k-points that symmetry leaves distinct, and misses further points near the edges by about 1 meV.", "Each mass is that of one parabolic band with as many electrons and the same conductivity or Seebeck coefficient.", "The values without an axis are for grains of all orientations side by side.", "While one sign of carrier conducts, the coefficient depends on how the relaxation time changes with energy, and not on its length. The second set of values has scattering in proportion to the density of states, which in doped crystals missed measurements by more, nearly always falling short, and sometimes had the wrong sign.", "The highest power factor is sought among the dopings of 10¹⁷ to 10²¹ per cm³ that give the coefficient the carriers' own sign, and leave the Fermi level within 0.5 eV of the gap.", "Doping only moves the Fermi level in the static crystal's bands, which is crude at 10²¹ per cm³. Phonon drag and polarons are left out, and whether the crystal can be so doped or so heated isn't calculated.", "The remaining notes are on the crystal's structure and ground state.", "The gap in r²SCAN is typically 20 to 30% too narrow, by our tests."], "caution": "Some of these results are doubtful; see the notes after them.", "structure": {"cell": {"a": 5.933, "b": 13.514, "c": 5.962}, "sites": [["Ba", "4i", 0, 0.3528, 0], ["Ba", "4j", 0, 0.1482, 0.5], ["Y", "2a", 0, 0, 0], ["Sb", "2c", 0.5, 0, 0.5], ["O", "4i", 0, 0.1661, 0], ["O", "4j", 0, 0.3495, 0.5], ["O", "8o", 0.2616, 0, 0.2672]], "relaxed_in": "r²SCAN", "starting_structure": "a guess, made by putting other elements into another crystal's structure, and relaxing or resizing it with learned potentials"}, "values": {"net_doping_per_cm3": [1e+18, 1e+19, 1e+20, 1e+21], "seebeck_coefficient_microvolt_per_K": {"300 K": [-422, -230, -78, null], "600 K": [-512, -316, -138, null], "900 K": [-567, -370, -184, -69]}, "seebeck_coefficient_with_scattering_by_density_of_states_microvolt_per_K": {"300 K": [-372, -185, -50, null], "600 K": [-462, -267, -97, null], "900 K": [-512, -315, -131, 1]}, "seebeck_coefficient_by_axis_microvolt_per_K": {"a": {"300 K": [-422, -230, -78, null], "600 K": [-513, -317, -140, null], "900 K": [-570, -373, -188, -78]}, "b": {"300 K": [-420, -228, -75, null], "600 K": [-508, -312, -132, null], "900 K": [-555, -358, -169, -11]}, "c": {"300 K": [-422, -230, -78, null], "600 K": [-513, -317, -140, null], "900 K": [-570, -373, -188, -77]}}, "conductivity_over_relaxation_time_1e18_per_ohm_m_s": {"300 K": [0.049, 0.49, 4.7, null], "600 K": [0.048, 0.48, 4.6, null], "900 K": [0.046, 0.46, 4.4, 32]}, "conductivity_over_relaxation_time_by_axis_1e18_per_ohm_m_s": {"a": {"300 K": [0.057, 0.57, 5.5, null], "600 K": [0.055, 0.55, 5.4, null], "900 K": [0.054, 0.53, 5.2, 42]}, "b": {"300 K": [0.035, 0.35, 3.3, null], "600 K": [0.034, 0.33, 3.2, null], "900 K": [0.031, 0.31, 2.9, 13]}, "c": {"300 K": [0.056, 0.56, 5.4, null], "600 K": [0.055, 0.54, 5.3, null], "900 K": [0.053, 0.53, 5.1, 42]}}, "fermi_level_above_the_conduction_band_bottom_eV": {"300 K": [-0.06, 0.01, 0.13, null], "600 K": [-0.18, -0.05, 0.11, null], "900 K": [-0.32, -0.13, 0.08, 0.48]}, "conductivity_mass_in_electron_masses": {"300 K": [0.57, 0.57, 0.59, null], "600 K": [0.59, 0.59, 0.61, null], "900 K": [0.61, 0.62, 0.64, 0.87]}, "seebeck_mass_in_electron_masses": {"300 K": [0.57, 0.57, 0.58, null], "600 K": [0.58, 0.58, 0.58, null], "900 K": [0.59, 0.59, 0.6, 0.79]}, "highest_power_factor_over_relaxation_time_1e10_W_per_m_K2_s": {"300 K": 3.2, "600 K": 8.8, "900 K": 16}, "doping_at_that_power_factor_per_cm3": {"300 K": 4e+19, "600 K": 1e+20, "900 K": 2e+20}, "seebeck_coefficient_at_that_power_factor_microvolt_per_K": {"300 K": -131, "600 K": -135, "900 K": -134}, "gap_of_these_bands_eV": 3.63}, "ground_state": {"method": "r²SCAN", "program": "dft", "energy_above_hull_meV_per_atom": 0, "magnetic_order": "none"}, "notes_on_the_results": {"notes": ["The bands have a gap of 3.63 eV, against a gap of 3.63 eV without spin–orbit coupling.", "Within 0.3 eV of their bottom, the conduction bands have minima at the zone-boundary point k = (0, 1, 0) (one valley). Here k is in the reciprocal axes of the conventional cell. Valleys with a barrier of under 15 meV between them count as one.", "A null Seebeck coefficient at one doping is where the Fermi level would lie over 0.5 eV beyond the gap, which wasn't calculated."]}, "run_times": {"this_property": ["r²SCAN+SOC single point with band energies, 3 runs (14 atoms, 36 k-points): from 17 s (bands at 25 k-points) to 46 s (bands at 100 k-points) on 16 vCPUs (Intel Xeon), summing to 99 s.", "BoltzTraP2, band interpolation and Boltzmann transport (14 atoms, 13 bands, 122 irreducible k-points): 5 s on 4 vCPUs (Intel Xeon).", "BoltzTraP2, band interpolation and search for valleys (14 atoms, 13 bands, 122 irreducible k-points): 2 s on 4 vCPUs (Intel Xeon).", "Together these used 27 vCPU-minutes."]}}